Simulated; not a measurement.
{"formula": "KPbHF6", "space_group": "P1", "property": "band gap", "method": {"name": "HSE06, without phonons or spin–orbit coupling, but for the values that name the coupling", "program": "dft"}, "notes": ["The change that spin–orbit coupling makes to the gap is from HSE06 made self-consistent with it.", "Coordinates of k are in the reciprocal axes of the conventional cell."], "caution": "The crystal's structure or ground state is in some doubt; see the notes after the results.", "values": {"band_gap_eV": 5.23, "gap_type": "indirect", "valence_top_at": "zone-boundary point k = (0.5, 0.5, 0)", "conduction_bottom_at": "Γ", "least_direct_gap_eV": 5.36, "least_direct_gap_at": "Γ", "band_gap_with_spin_orbit_eV": 5.24, "least_direct_gap_with_spin_orbit_eV": 5.37}, "structure": {"cell": {"a": 4.787, "b": 5.369, "c": 5.934, "alpha": 86.16, "beta": 64.89, "gamma": 81.86}, "sites": [["K", "1a", 0, 0, 0], ["Pb", "1a", 0.6523, 0.5582, 0.6028], ["H", "1a", 0.3638, 0.4888, 0.2945], ["F", "1a", 0.0984, 0.6043, 0.315], ["F", "1a", 0.2034, 0.4771, 0.8009], ["F", "1a", 0.5086, 0.879, 0.4608], ["F", "1a", 0.5737, 0.3972, 0.2845], ["F", "1a", 0.6096, 0.7608, 0.8988], ["F", "1a", 0.8374, 0.2066, 0.642]], "relaxed_in": "r²SCAN", "starting_structure": "a calculated one from the Alexandria database"}, "ground_state": {"method": "r²SCAN", "program": "dft", "energy_above_hull_meV_per_atom": 47, "band_gap_eV": 3.87, "band_gap_with_spin_orbit_eV": 3.9, "magnetic_order": "none"}, "notes_on_the_results": {"notes": ["The remaining notes are on the crystal's structure and ground state.", "Started from a learned potential's guess instead, DFT relaxes the crystal into another form, with space group P1 and 15.21 Å³ per atom, which is 25 meV per atom lower, and which the energy above the hull doesn't count."], "on_the_method": {"known_error": "In our tests on ten ionic halides to which it gave 4 to 6 eV, HSE06 was 1.1 to 2.6 eV narrower than the measured band gap."}}, "run_times": {"this_property": ["HSE06 single point with band energies, 2 runs (9 atoms): 9 s (48 k-points, bands at 4 k-points) and 13 s (36 k-points, bands at 1 k-point) on 16 vCPUs.", "HSE06+SOC single point with band energies (9 atoms, 36 k-points, bands at 1 k-point): 1.9 min on 16 vCPUs (Intel Xeon).", "Together these used 35 vCPU-minutes."]}}